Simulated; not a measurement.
{"formula": "OsO4", "space_group": "C2/c", "property": "electric field gradients and quadrupole couplings", "method": {"name": "r²SCAN+rVV10", "program": "dft", "known_error": "These runs use's own PAW data, which differ from the ground state's."}, "notes": ["The gradients are for atoms at rest. Vzz is the tensor's principal value of largest size. A coupling is the size of eQVzz/h, for the isotope's tabulated quadrupole moment Q (Stone, IAEA, INDC(NDS)-0833, 2021). A site's number counts its element's sites in the structure's order.", "Spin–orbit coupling is left out, which can move the gradients at and beside Os. In our tests it moved some heavy elements' by next to nothing, and Bi's in Bi₂Se₃ by over half.", "We haven't compared a gradient at Os with measurement, so the known error doesn't cover it.", "The remaining notes are on the crystal's structure and ground state.", "In a crystal of molecules, the gap in r²SCAN+rVV10 was typically 35 to 45% narrower than by G₀W₀ in our tests."], "structure": {"cell": {"a": 9.172, "b": 4.332, "c": 8.329, "beta": 116.58}, "sites": [["Os", "4e", 0, 0.2453, 0.25], ["O", "8f", 0.1186, 0.0182, 0.4267], ["O", "8f", 0.1199, 0.4722, 0.1921]], "relaxed_in": "r²SCAN+rVV10", "starting_structure": "a calculated one from the Materials Project"}, "values": {"sites": {"Os": {"Vzz_1e21_V_per_m2": 0.57, "asymmetry": 0.04, "Vzz_axis": "at 46° to its shortest bond (to O)", "isotope": "189Os", "quadrupole_coupling_size_MHz": 11.9, "highest_NQR_line_MHz": 5.97}, "O1": {"Vzz_1e21_V_per_m2": 4.32, "asymmetry": 0.03, "isotope": "17O", "quadrupole_coupling_size_MHz": 2.67, "highest_NQR_line_MHz": 0.802}, "O2": {"Vzz_1e21_V_per_m2": 4.31, "asymmetry": 0.03, "isotope": "17O", "quadrupole_coupling_size_MHz": 2.67, "highest_NQR_line_MHz": 0.801}}}, "ground_state": {"method": "r²SCAN+rVV10", "program": "dft", "energy_above_hull_meV_per_atom": 0, "magnetic_order": "none"}, "notes_on_the_results": {"notes": ["By Löwdin's projections in the DFT code, Os's d orbitals hold 5.40 electrons, and dxy + dx²−y² − (dxz + dyz)/2 − dz² is 0.00, with z along the axis of Vzz. These counts move charge from anions to cations, so they compare only between sites with like neighbours, and to about 0.03 electron. A positive imbalance makes Vzz more positive, but uneven p orbitals, which aren't counted, often outweigh it."]}, "run_times": {"this_property": ["r²SCAN+rVV10 single point with electric field gradients (10 atoms, 288 k-points): 10 s on 4 vCPUs (Intel Xeon).", "r²SCAN+rVV10 single point (10 atoms, 288 k-points): 9 s on 16 vCPUs (Intel Xeon).", "Together these used 3.1 vCPU-minutes."]}}